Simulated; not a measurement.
{"formula": "La2Fe2Ge2C", "space_group": "C2/m", "property": "magnetic ordering temperature, exchange couplings and magnons", "method": {"name": "r²SCAN linear response, with a classical Monte Carlo", "program": "The DFT code and UppASD 6.0.2"}, "notes": ["The spins are turned slightly, with all the electrons free to relax, and the energy is mapped on E = −Σ J e·e over pairs of unit vectors, so a positive J favours parallel spins.", "The Curie–Weiss temperature is much rougher than an ordering temperature, and can have the wrong sign where couplings compete.", "A coupling's neighbours are the number of such pairs that an atom of its first site has, on average.", "The remaining notes are on the crystal's structure and ground state.", "r²SCAN puts the magnetic metals Cr, Fe and Co too low in energy beside many of their compounds, so one that has been made can seem unstable, most of all where that element is among its competing phases.", "r²SCAN can give a metal moments that are too large, or that the real one lacks, and can choose the wrong order."], "caution": "Some of these results are doubtful; see the notes after them.", "values": {"neel_temperature_K": 324, "mean_field_temperature_K": 995, "curie_weiss_temperature_K": -1300, "model_keeps_the_order": true, "magnon_bandwidth_meV": 324, "fastest_magnon_speed_km_per_s": 120, "slowest_magnon_speed_km_per_s": 58, "mean_spins_with_what_they_induce_μB": {"Fe": 2.07}, "chief_couplings": [{"pair": "Fe–Fe", "distance_Å": 3.18, "neighbours": 1, "spins": "opposed", "J_meV": -70.0}, {"pair": "Fe–Fe", "distance_Å": 3.18, "neighbours": 1, "spins": "parallel", "J_meV": -2.5}, {"pair": "Fe–Fe", "distance_Å": 3.64, "neighbours": 1, "spins": "opposed", "J_meV": -160.5}, {"pair": "Fe–Fe", "distance_Å": 4.16, "neighbours": 2, "spins": "opposed", "J_meV": -31.2}, {"pair": "Fe–Fe", "distance_Å": 5.52, "neighbours": 1, "spins": "parallel", "J_meV": 11.2}, {"pair": "Fe–Fe", "distance_Å": 5.52, "neighbours": 1, "spins": "parallel", "J_meV": 2.6}, {"pair": "Fe–Fe", "distance_Å": 5.71, "neighbours": 1, "spins": "parallel", "J_meV": 17.0}, {"pair": "Fe–Fe", "distance_Å": 6.07, "neighbours": 2, "spins": "parallel", "J_meV": -11.5}, {"pair": "Fe–Fe", "distance_Å": 6.07, "neighbours": 2, "spins": "opposed", "J_meV": -2.8}, {"pair": "Fe–Fe", "distance_Å": 6.69, "neighbours": 1, "spins": "opposed", "J_meV": -11.8}, {"pair": "Fe–Fe", "distance_Å": 6.69, "neighbours": 2, "spins": "half opposed", "J_meV": -2.8}]}, "structure": {"cell": {"a": 11.406, "b": 4.158, "c": 7.27, "beta": 129.23}, "sites": [["La", "4i", 0.4445, 0, 0.7059], ["Fe", "4i", 0.1886, 0, 0.087], ["Ge", "4i", 0.1782, 0, 0.737], ["C", "2a", 0, 0, 0]], "relaxed_in": "r²SCAN", "starting_structure": "a calculated one from the Alexandria database"}, "ground_state": {"method": "r²SCAN", "program": "dft", "energy_above_hull_meV_per_atom": 7, "magnetic_order": "antiferromagnetic"}, "notes_on_the_results": {"notes": ["In this calculation it is a metal.", "All of one atom's couplings add up to: Fe +316 meV. In such a sum each counts as positive where it favours this order. The model fades them out between 12 and 24 Å, and each sum is of the faded ones, though the chief couplings are given whole. Pairs that the crystal's symmetry relates have different couplings in this order, which no Heisenberg model on a rigid lattice would give. One cause may be that the order strains the cell, so that the pairs' lengths differ from those listed by up to 0.05 Å. The couplings are therefore averaged for all but the magnons, and then add up to: Fe +257 meV. In the model, parallel spins lie 297 meV per spin above this order, with the structure held.", "In the model this order is stable against every small turn, so no spiral, canting or other order lies lower.", "The magnons are from linear spin-wave theory without anisotropy. The higher magnons would be broadened by the electrons' spin flips.", "The response is on a k-mesh of 320 points, with a smearing of 0.1 eV.", "A metal's distant couplings converge slowly. In our test on 142 metals of up to 16 atoms, by the force theorem, a k-mesh 1.5 times as fine, with the couplings faded out by 36 Å, changed the mean-field temperature by a median 1%. It changed those stiffnesses and magnon speeds that we would give as values by a median 3%, and one in ten by over 14%, and it reversed the order's stability against small turns in 9 of the metals.", "The remaining notes are on the crystal's structure and ground state.", "In its magnetic order, a distortion strains the crystal by up to 0.5% and shifts atoms by up to 0.03 Å, which is averaged out in the structure that is given."]}, "run_times": {"this_property": ["r²SCAN single point (14 atoms, 60 k-points, spin-polarised, light settings): 8 s on 16 vCPUs (AMD EPYC).", "r²SCAN single point with exchange couplings (14 atoms, 320 k-points, spin-polarised): 21 min on 16 vCPUs (Intel Xeon).", "UppASD, classical Heisenberg Monte Carlo temperature scan with the model's ground state and spin waves (4 spins and 1,760 couplings per cell, supercells of some thousands of spins): 7.4 min on 2 vCPUs (AMD EPYC).", "Together these used 5.9 vCPU-hours."]}}